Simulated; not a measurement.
{"formula": "Zn2PdO4", "space_group": "P4_122", "property": "phonon spectrum", "method": {"name": "harmonic phonons by finite displacements in r²SCAN", "program": "The DFT code for the forces and phonopy 4.13 for the interpolation, with our own scripts for the force constants and sums", "known_error": "In our tests of r²SCAN on insulators without moments, the highest optical frequency at Γ, without any longitudinal shift, was typically 1.3% from the measured one (91 crystals) and the entropy at 298 K 1.2% (62), with nine in ten within about 6 and 4%, but one soft polar mode was 30% too low."}, "notes": ["The force constants are from frozen waves at 6 distinct wavevectors, on a superlattice that is at least 12 Å across.", "The LO–TO splitting is from Born charges and ε∞ found by perturbation theory with r²SCAN.", "The optical frequencies at Γ are without the shift of the longitudinal modes.", "The sums over the modes are given whether or not the crystal survives to each temperature, and leave out anharmonicity and thermal expansion.", "An instability between the calculated wavevectors could be missed, as could a weak one to a uniform strain.", "The Debye temperature is that of a Debye spectrum with the same mean frequency, and can lie far from the usual one, which rests on the sound waves.", "The dispersion's lines are in the reciprocal axes of the conventional cell, and run from Γ up to the wave that doubles the primitive cell. A point with * is interpolated, which is least sure for the lowest branches, and can make a real mode imaginary. At ζ = 0 the longitudinal modes have their shift for that direction.", "The remaining notes are on the crystal's structure and ground state.", "The gap of an oxide of Zn, Cd, In or tetravalent Sn in r²SCAN is often half the real one."], "values": {"has_imaginary_modes": false, "highest_frequency_cm-1": 656, "optical_frequencies_at_gamma_cm-1": [104, 108, 110, 115, 122, 122, 131, 148, 151, 151, 151, 154, 156, 156, 161, 167, 167, 174, 179, 179, 186, 191, 203, 203, 233, 240, 243, 247, 252, 252, 277, 277, 288, 294, 303, 303, 309, 342, 354, 354, 358, 387, 387, 400, 411, 437, 442, 442, 443, 453, 453, 460, 460, 498, 501, 501, 503, 515, 515, 516, 529, 538, 542, 544, 544, 552, 567, 570, 574, 574, 574, 584, 584, 584, 595, 603, 603, 616, 616, 626, 629], "highest_longitudinal_frequency_at_gamma_cm-1": 645, "frequencies_at_zone_boundary_cm-1": {"Z": [63, 63, 64, 64, 114, 114, 118, 118, 125, 125, 140, 140, 153, 153, 157, 157, 158, 158, 160, 160, 174, 174, 175, 175, 195, 195, 228, 228, 237, 237, 260, 260, 260, 260, 284, 284, 296, 296, 324, 324, 329, 329, 366, 366, 396, 396, 414, 414, 432, 432, 441, 441, 455, 455, 458, 458, 494, 494, 508, 508, 515, 515, 521, 521, 535, 535, 556, 556, 564, 564, 573, 573, 579, 579, 582, 582, 587, 587, 614, 614, 616, 616, 641, 641], "X": [73, 80, 87, 90, 106, 117, 119, 119, 128, 135, 144, 148, 154, 155, 156, 158, 159, 160, 161, 165, 175, 177, 182, 190, 203, 204, 222, 223, 234, 244, 244, 259, 263, 268, 279, 281, 302, 302, 326, 329, 338, 358, 368, 373, 374, 394, 396, 408, 411, 424, 445, 449, 449, 457, 464, 467, 492, 496, 500, 502, 506, 510, 521, 531, 538, 541, 543, 557, 564, 565, 568, 570, 574, 575, 583, 587, 589, 598, 600, 606, 616, 626, 635, 654], "R": [78, 78, 84, 84, 104, 104, 106, 106, 125, 125, 149, 149, 152, 152, 155, 155, 168, 168, 179, 179, 182, 182, 195, 195, 206, 206, 218, 218, 222, 222, 250, 250, 262, 262, 289, 289, 312, 312, 320, 320, 354, 354, 362, 362, 386, 386, 404, 404, 416, 416, 444, 444, 453, 453, 456, 456, 492, 492, 506, 506, 510, 510, 525, 525, 537, 537, 557, 557, 567, 567, 572, 572, 576, 576, 582, 582, 588, 588, 608, 608, 611, 611, 655, 655], "M": [90, 104, 104, 105, 106, 106, 107, 125, 143, 146, 149, 149, 150, 154, 158, 158, 165, 168, 168, 185, 187, 192, 192, 200, 201, 218, 218, 223, 223, 233, 233, 237, 272, 272, 274, 275, 312, 330, 333, 333, 353, 359, 359, 380, 380, 390, 400, 402, 408, 433, 433, 433, 447, 447, 454, 459, 490, 499, 505, 505, 507, 513, 513, 535, 539, 553, 554, 554, 560, 563, 563, 566, 567, 585, 585, 588, 593, 593, 595, 608, 615, 622, 622, 628], "A": [103, 103, 109, 109, 115, 115, 119, 119, 134, 134, 137, 137, 147, 147, 154, 154, 157, 157, 184, 184, 194, 194, 207, 207, 211, 211, 220, 220, 222, 222, 245, 245, 257, 257, 277, 277, 321, 321, 322, 322, 362, 362, 380, 380, 387, 387, 392, 392, 420, 420, 432, 432, 448, 448, 458, 458, 500, 500, 501, 501, 508, 508, 523, 523, 541, 541, 563, 563, 568, 568, 572, 572, 574, 574, 575, 575, 585, 585, 604, 604, 611, 611, 639, 639]}, "dispersion_cm-1": {"(ζ, 0, 0)": {"ζ = 0": [0, 0, 0, 104, 108, 110, 115, 122, 122, 131, 148, 151, 151, 154, 154, 156, 156, 161, 167, 169, 174, 179, 182, 186, 191, 203, 203, 233, 240, 243, 247, 252, 264, 277, 277, 288, 294, 303, 309, 309, 342, 353, 354, 358, 387, 389, 401, 411, 437, 442, 443, 443, 453, 460, 460, 468, 498, 501, 503, 503, 515, 515, 516, 529, 538, 542, 544, 552, 562, 567, 570, 574, 574, 582, 584, 584, 594, 595, 603, 612, 616, 626, 629, 645], "ζ = 1/4*": [39, 45, 85, 104, 106, 112, 113, 124, 124, 130, 135, 147, 153, 154, 155, 156, 158, 161, 163, 165, 173, 179, 182, 197, 200, 210, 214, 220, 238, 241, 242, 257, 265, 274, 276, 289, 298, 304, 314, 318, 345, 347, 362, 364, 382, 390, 404, 406, 427, 433, 442, 450, 451, 456, 461, 468, 497, 498, 502, 504, 505, 513, 526, 527, 538, 541, 542, 556, 561, 567, 569, 570, 575, 577, 583, 587, 592, 597, 601, 612, 620, 625, 625, 651], "ζ = 1/2": [73, 80, 87, 90, 106, 117, 119, 119, 128, 135, 144, 148, 154, 155, 156, 158, 159, 160, 161, 165, 175, 177, 182, 190, 203, 204, 222, 223, 234, 244, 244, 259, 263, 268, 279, 281, 302, 302, 326, 329, 338, 358, 368, 373, 374, 394, 396, 408, 411, 424, 445, 449, 449, 457, 464, 467, 492, 496, 500, 502, 506, 510, 521, 531, 538, 541, 543, 557, 564, 565, 568, 570, 574, 575, 583, 587, 589, 598, 600, 606, 616, 626, 635, 654]}, "(ζ, ζ, 0)": {"ζ = 0": [0, 0, 0, 104, 108, 110, 115, 122, 122, 131, 148, 151, 151, 154, 154, 156, 156, 161, 167, 169, 174, 179, 182, 186, 191, 203, 203, 233, 240, 243, 247, 252, 264, 277, 277, 288, 294, 303, 309, 309, 342, 353, 354, 358, 387, 389, 401, 411, 437, 442, 443, 443, 453, 460, 460, 468, 498, 501, 503, 503, 515, 515, 516, 529, 538, 542, 544, 552, 562, 567, 570, 574, 574, 582, 584, 584, 594, 595, 603, 612, 616, 626, 629, 645], "ζ = 1/4*": [62, 65, 102, 109, 111, 113, 116, 119, 132, 134, 140, 141, 147, 150, 154, 156, 161, 162, 167, 167, 170, 179, 195, 198, 199, 215, 218, 221, 227, 240, 242, 249, 269, 273, 275, 289, 301, 309, 323, 326, 344, 351, 362, 370, 380, 391, 401, 407, 426, 430, 437, 443, 449, 457, 460, 461, 495, 500, 501, 502, 506, 514, 520, 537, 537, 539, 546, 559, 560, 565, 567, 569, 573, 574, 586, 589, 593, 595, 600, 613, 617, 623, 625, 645], "ζ = 1/2": [90, 104, 104, 105, 106, 106, 107, 125, 143, 146, 149, 149, 150, 154, 158, 158, 165, 168, 168, 185, 187, 192, 192, 200, 201, 218, 218, 223, 223, 233, 233, 237, 272, 272, 274, 275, 312, 330, 333, 333, 353, 359, 359, 380, 380, 390, 400, 402, 408, 433, 433, 433, 447, 447, 454, 459, 490, 499, 505, 505, 507, 513, 513, 535, 539, 553, 554, 554, 560, 563, 563, 566, 567, 585, 585, 588, 593, 593, 595, 608, 615, 622, 622, 628]}, "(0, 0, ζ)": {"ζ = 0": [0, 0, 0, 104, 108, 111, 115, 122, 122, 131, 150, 151, 151, 151, 156, 156, 156, 161, 167, 167, 174, 179, 179, 191, 199, 203, 203, 233, 240, 244, 247, 252, 252, 277, 277, 288, 301, 303, 303, 309, 342, 353, 353, 358, 387, 387, 411, 415, 437, 442, 442, 443, 453, 453, 460, 464, 498, 501, 501, 503, 515, 515, 516, 529, 542, 544, 544, 552, 563, 567, 570, 574, 574, 574, 584, 584, 584, 603, 603, 616, 616, 626, 629, 639], "ζ = 1/4*": [32, 33, 59, 90, 91, 117, 118, 119, 125, 136, 143, 151, 154, 154, 155, 157, 158, 159, 163, 165, 170, 173, 179, 184, 190, 198, 222, 229, 240, 241, 249, 253, 263, 266, 281, 287, 297, 299, 311, 316, 336, 341, 361, 365, 384, 400, 407, 416, 436, 438, 438, 445, 452, 456, 459, 461, 496, 497, 505, 506, 514, 515, 518, 526, 537, 538, 551, 555, 562, 569, 569, 574, 575, 578, 579, 582, 588, 596, 607, 610, 622, 623, 631, 642], "ζ = 1/2": [63, 63, 64, 64, 114, 114, 118, 118, 125, 125, 140, 140, 153, 153, 157, 157, 158, 158, 160, 160, 174, 174, 175, 175, 195, 195, 228, 228, 237, 237, 260, 260, 260, 260, 284, 284, 296, 296, 324, 324, 329, 329, 366, 366, 396, 396, 414, 414, 432, 432, 441, 441, 455, 455, 458, 458, 494, 494, 508, 508, 515, 515, 521, 521, 535, 535, 556, 556, 564, 564, 573, 573, 579, 579, 582, 582, 587, 587, 614, 614, 616, 616, 641, 641]}}, "density_of_states": {"bin_width_cm-1": 40, "percent_of_modes": [0, 2, 7, 12, 9, 7, 6, 5, 4, 5, 5, 6, 8, 7, 12, 5, 2]}, "mean_frequency_cm-1": 355, "mean_frequency_by_element_cm-1": {"Zn": 181, "Pd": 272, "O": 463}, "debye_temperature_of_the_mean_frequency_K": 681, "widest_gap_cm-1": 22, "branch_groups": [{"branches": 56, "range_cm-1": [0, 468], "kinetic_energy_percent": {"Zn": 42, "O": 40, "Pd": 18}}, {"branches": 28, "range_cm-1": [490, 656], "kinetic_energy_percent": {"O": 91}}], "zero_point_energy_meV_per_atom": 66.1, "vibrational_free_energy_meV_per_atom": {"50 K": 66, "100 K": 65, "200 K": 56, "298 K": 40, "600 K": -44, "1000 K": -212}, "vibrational_entropy_J_per_K_mol_atoms": {"50 K": 1.0, "100 K": 4.3, "200 K": 12.0, "298 K": 18.8, "600 K": 33.9, "1000 K": 46.0}, "isochoric_heat_capacity_J_per_K_mol_atoms": {"50 K": 2.6, "100 K": 7.5, "200 K": 15.0, "298 K": 19.1, "600 K": 23.2, "1000 K": 24.3}, "isochoric_specific_heat_at_298_K_J_per_g_K": 0.445, "mean_on_site_force_constant_N_per_m": {"Zn": 154, "Pd": 614, "O": 218}, "rms_displacement_along_one_axis_at_298_K_Å": {"Zn": 0.077, "Pd": 0.054, "O": 0.073}, "rms_displacement_along_one_axis_at_0_K_Å": {"Zn": 0.041, "Pd": 0.029, "O": 0.052}, "rms_displacement_by_axis_at_298_K_Å": {"Zn": {"c": 0.078, "perpendicular to c": 0.077}, "Pd": {"c": 0.054, "perpendicular to c": 0.054}, "O": {"c": 0.074, "perpendicular to c": 0.073}}}, "structure": {"cell": {"a": 6.024, "c": 8.437}, "sites": [["Zn", "4a", 0, 0.2352, 0], ["Zn", "4c", 0.2516, 0.2516, 0.375], ["Pd", "4b", 0.5, 0.2481, 0], ["O", "8d", 0.0186, 0.2616, 0.7541], ["O", "8d", 0.2563, 0.4802, 0.9874]], "relaxed_in": "r²SCAN", "starting_structure": "a calculated one from the Alexandria database"}, "ground_state": {"method": "r²SCAN", "program": "dft", "energy_above_hull_meV_per_atom": 0, "magnetic_order": "none"}, "notes_on_the_results": {"notes": ["The zone's boundary is listed only where a wave doubles the cell. The softest mode there has 48% of its kinetic energy on Zn, 32% on Pd and 19% on O, and moves the atoms mostly perpendicular to c. Zn moves furthest."]}, "run_times": {"this_property": ["r²SCAN single point (28 atoms, 128 k-points): 55 s on 4 vCPUs (Intel Xeon).", "r²SCAN single point, 100 runs: from 16 s (28 atoms, 128 k-points) to 2.6 min (56 atoms, 64 k-points) on 16 vCPUs, summing to 2.1 h.", "r²SCAN DFPT permittivity and Born charges with their ground state (28 atoms, 64 k-points, further k-points of its own for the field's response): 52 s on 16 vCPUs (Intel Xeon).", "phonopy, phonon spectrum and thermal properties from given force constants (28 atoms): 5 s on 4 vCPUs (AMD EPYC).", "phonopy, phonon density of states from given force constants (28 atoms): 3 s on 4 vCPUs (AMD EPYC).", "phonopy, phonon dispersion from given force constants (28 atoms): 2 s on 4 vCPUs (AMD EPYC).", "Together these used 34 vCPU-hours."]}}